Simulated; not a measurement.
{"formula": "RuIr2", "space_group": "I4/mmm", "property": "relaxed structure and formation energy", "method": {"name": "r²SCAN", "program": "dft", "known_error": "On alloys and other crystals with few anions or none in our tests, it missed measured formation enthalpies by 0.05 eV per atom and volumes by 1.5% on average. Its competing phases and elements may have used any of our builds. Put on one zero, their energies agreed within 0.13 meV per atom in nine of ten, but about one magnetic run in fifty ended in another state."}, "notes": ["A learned potential took the relaxation's first steps, and DFT finished it. No distortion of lower symmetry was looked for, except any that an order of spins or orbitals brings, so the crystal may be unstable against one.", "The values with spin–orbit coupling rest on a further run, with no atom moved. All the others leave it out.", "The hull is built from a list of measured and predicted phases of these elements, in the same method. Most of those were relaxed by a learned potential and then loosely by DFT, which in a few left the potential's cell as it was.", "In our tests the cohesive energies of 22 transition metals missed by 0.4 eV per atom on average, and a compound carries its elements' errors in proportion.", "The states at the Fermi level are averaged over about 0.1 eV.", "The formation energy is relative to hcp Ru and fcc Ir."], "structure": {"cell": {"a": 2.701, "c": 11.484}, "sites": [["Ru", "2a", 0, 0, 0], ["Ir", "4e", 0, 0, 0.336]], "relaxed_in": "r²SCAN", "before_relaxation": {"source": "a calculated one from the Alexandria database", "space_group": "I4/mmm", "cell": {"a": 2.723, "c": 11.583}, "sites": [["Ru", "2a", 0, 0, 0], ["Ir", "4e", 0, 0, 0.3361]]}}, "values": {"formation_energy_eV_per_atom": -0.036, "energy_above_hull_meV_per_atom": 9, "cohesive_energy_eV_per_atom": 6.88, "band_gap_eV": 0.0, "states_at_fermi_level_per_eV_per_atom": 0.81, "unenhanced_sommerfeld_coefficient_mJ_per_K2_per_mol_of_atoms": 1.92, "density_g_per_cm3": 19.24, "volume_Å3_per_atom": 13.96, "magnetic_order": "none", "formation_energy_with_spin_orbit_eV_per_atom": -0.044, "band_gap_with_spin_orbit_eV": 0.0, "states_at_fermi_level_with_spin_orbit_per_eV_per_atom": 0.8, "dimensions_of_bonding": 3, "is_polar": false, "nearest_neighbours_Å": {"Ru–Ir": 2.68}, "neighbours": {"Ru": "8 Ir at 2.68 Å and 4 Ru at 2.70 Å [cuboctahedron]", "Ir": "4 Ru at 2.68 Å and 8 Ir (4 at 2.70 and 4 at 2.75 Å) [cuboctahedron]"}, "lowest_mixture_of_other_formulas": [{"formula": "RuIr5", "space_group": "Cmmm", "share_of_atoms": 0.5, "formation_energy_eV_per_atom": -0.038, "structure_is_from": "Alexandria"}, {"formula": "RuIr", "space_group": "Pmma", "share_of_atoms": 0.5, "formation_energy_eV_per_atom": -0.052, "structure_is_from": "our own calculations"}], "energy_above_that_mixture_meV_per_atom": 9}, "notes_on_the_results": {"notes": ["Another structure of this formula, one from Alexandria in space group P-3m1, lies 14 meV per atom above the crystal.", "No lower state came from starting with parallel or opposed spins."]}, "run_times": {"relaxation_and_ground_state": ["The learned potential PET-MAD, first guess at the structure, which DFT may not use (3 atoms): 14 s on 4 vCPUs (AMD EPYC).", "r²SCAN single point, 13 runs: from 3 s (3 atoms, 800 k-points, light settings) to 17 s (6 atoms, 400 k-points, spin-polarised, light settings) on 4 vCPUs, summing to 2.1 min.", "r²SCAN relaxation (3 atoms, 1,125 k-points, 6 steps): 14 s on 4 vCPUs (Intel Xeon).", "r²SCAN relaxation (3 atoms, 4,608 k-points, 5 steps): 8 s on 16 vCPUs (AMD EPYC).", "r²SCAN single point with band energies (3 atoms, 1,125 k-points, bands at 387 k-points): 6 s on 4 vCPUs (AMD EPYC).", "r²SCAN single point with density of states (3 atoms, 3,087 k-points): 19 s on 4 vCPUs (Intel Xeon).", "r²SCAN+SOC single point with density of states (3 atoms, 3,087 k-points): 9 s on 16 vCPUs (AMD EPYC).", "Together these used 16 vCPU-minutes."]}}